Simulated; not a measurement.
{"formula": "Ta3V8Mo", "space_group": "P3m1", "property": "Bader charges", "method": {"name": "r²SCAN, with Bader's analysis of the density", "program": "our DFT code", "known_error": "In our tests on over 100 crystals, our DFT code's and VASP's mean charges of an element differed by 0.01 e in the median, and by about 0.3 e at most, in perchlorates, where our DFT code's match a calculation with all the electrons."}, "notes": ["Sites are numbered by element in the order of the structure's list, and are given only where an element's atoms differ by 0.05 e or more.", "A Bader charge is not an oxidation state: in a salt it's usually smaller, and in an alloy it also counts how the atoms share the space.", "Our own script averages the atoms' charges, and gives any maximum of the density on a bond between two like atoms of a non-metal or metalloid to those atoms.", "Electrons between the atoms, as in an electride, count as an atom's unless the density has a maximum there.", "The values leave out spin–orbit coupling."], "structure": {"cell": {"a": 5.037, "c": 8.04}, "sites": [["Ta", "1a", 0, 0, 0], ["Ta", "1a", 0, 0, 0.3776], ["Ta", "1b", "1/3", "2/3", 0.5025], ["V", "1c", "2/3", "1/3", 0.4394], ["V", "1c", "2/3", "1/3", 0.9385], ["V", "3d", 0.4973, 0.5027, 0.1867], ["V", "3d", 0.8358, 0.1642, 0.6909], ["Mo", "1b", "1/3", "2/3", 0.8785]], "relaxed_in": "r²SCAN", "starting_structure": "a calculated one from the Alexandria database"}, "values": {"mean_charges_e": {"Ta": 0.28, "V": -0.04, "Mo": -0.49}, "charges_of_unlike_sites_e": {"Ta1": 0.32, "Ta2": 0.25, "Ta3": 0.27, "V1": -0.15, "V2": -0.08, "V3": -0.03, "V4": -0.01}, "mean_basin_volumes_Å3": {"Ta": 17.7, "V": 13.0, "Mo": 19.3}}, "ground_state": {"method": "r²SCAN", "program": "our DFT code", "energy_above_hull_meV_per_atom": 15, "magnetic_order": "none"}, "run_times": {"this_property": ["Our DFT code, r²SCAN single point with Bader charges (12 atoms, 600 k-points): 62 s on 4 vCPUs (AMD EPYC)."]}}